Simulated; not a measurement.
{"formula": "C12H14O16Zn3", "space_group": "P-1", "property": "orbital make-up of the electronic states", "method": {"name": "r²SCAN+rVV10, with Löwdin's projections of the states", "program": "our DFT code", "known_error": "In our tests on 61 crystals, our DFT code and VASP agreed within 0.05 eV on a centre and 1 point on a share nine times in ten, but another choice of orbitals often changes a share by 10 to 60% of itself, and typically moves a centre by 0.1 eV, or by 0.3 for an early metal's d and 0.7 for a metal's p."}, "notes": ["Our DFT code projects the states on free atoms' orbitals, made orthogonal by Löwdin's method, and our own script averages over energy, so counts and shares are approximate.", "A shell's centre is the mean energy of the middle 80% of its filled states, over all its element's atoms, and its marks are the means around their 10% and 90% points. Its count includes its share of the bonds, so a formally empty shell has one too.", "What a shell has below the lowest energy that is counted, as in the 2s bands of N, O and F, is left out, so its count can be short.", "In our tests against measurement (in arXiv:1505.05245 and arXiv:2007.11150), r²SCAN put the d states of Zn and Cd 1.6 to 3.2 eV too high.", "Energies are from the valence-band top, and states are counted down to −12 eV, or −17 for Zn 3d. A shell may have gaps between its marks, so its centre is a mean and needn't be a level. Weight in a distant band can pull a mark far out, and the centre too.", "The shares of the highest filled and the lowest empty state are means over any states that are degenerate with them. Those within 0.3 eV can differ, since a flatter band nearby can outweigh that state.", "The rest of the states lies in shells that aren't named, such as most elements' outer s, or in no orbital, as between the atoms. Most metals' empty p shells aren't projected on, so their neighbours' counts and shares take in part of that weight.", "The remaining notes are on the crystal's structure and ground state.", "The gap in r²SCAN+rVV10 is typically 20 to 30% too narrow, by our tests."], "structure": {"cell": {"a": 6.369, "b": 6.989, "c": 9.673, "alpha": 84.36, "beta": 77.54, "gamma": 79.83}, "sites": [["Zn", "1a", 0, 0, 0], ["Zn", "2i", 0.4464, 0.7684, 0.3392], ["H", "2i", 0.0639, 0.4574, 0.7357], ["H", "2i", 0.1169, 0.408, 0.3618], ["H", "2i", 0.2093, 0.5092, 0.056], ["H", "2i", 0.2124, 0.7672, 0.8141], ["H", "2i", 0.2748, 0.0504, 0.6134], ["H", "2i", 0.3338, 0.1841, 0.4793], ["H", "2i", 0.4071, 0.3389, 0.1186], ["C", "2i", 0.0076, 0.6058, 0.6964], ["C", "2i", 0.0832, 0.2657, 0.1785], ["C", "2i", 0.1734, 0.0573, 0.2294], ["C", "2i", 0.1972, 0.6792, 0.5956], ["C", "2i", 0.2617, 0.353, 0.073], ["C", "2i", 0.3304, 0.2684, 0.9289], ["O", "2i", 0.0898, 0.7441, 0.8939], ["O", "2i", 0.133, 0.9148, 0.177], ["O", "2i", 0.2516, 0.6178, 0.4719], ["O", "2i", 0.2839, 0.1089, 0.9049], ["O", "2i", 0.2951, 0.7971, 0.6381], ["O", "2i", 0.2917, 0.0408, 0.3215], ["O", "2i", 0.3022, 0.1833, 0.5825], ["O", "2i", 0.4416, 0.3691, 0.8333]], "relaxed_in": "r²SCAN+rVV10", "starting_structure": "a measured one from the Crystallography Open Database"}, "values": {"filled_shells": {"Zn 3d": {"electrons_per_atom": 10.0, "centre_eV": -4.09, "lower_mark_eV": -5.8, "upper_mark_eV": -2.3}, "H 1s": {"electrons_per_atom": 0.5, "centre_eV": -5.5, "lower_mark_eV": -8.7, "upper_mark_eV": -2.7}, "C 2p": {"electrons_per_atom": 2.3, "centre_eV": -5.18, "lower_mark_eV": -8.9, "upper_mark_eV": -2.0}, "O 2p": {"electrons_per_atom": 4.8, "centre_eV": -3.6, "lower_mark_eV": -7.6, "upper_mark_eV": -0.7}}, "shares_within_0.3_eV_of_the_valence_band_top_percent": {"O 2p": 77, "Zn 3d": 13, "C 2p": 6, "H 1s": 1, "the rest": 2}, "shares_within_0.3_eV_of_the_conduction_band_bottom_percent": {"C 2p": 50, "O 2p": 32, "H 1s": 9, "the rest": 10}, "shares_of_the_highest_filled_state_percent": {"O 2p": 77, "Zn 3d": 13, "C 2p": 7, "H 1s": 1, "the rest": 2}, "shares_of_the_lowest_empty_state_percent": {"C 2p": 46, "O 2p": 28, "H 1s": 11, "the rest": 14}}, "ground_state": {"method": "r²SCAN+rVV10", "program": "our DFT code", "energy_above_hull_meV_per_atom": 123, "magnetic_order": "none"}, "notes_on_the_results": {"notes": ["The remaining notes are on the crystal's structure and ground state.", "Its volume ends 6% smaller than in the measured structure from which it began. The calculation leaves out thermal and zero-point expansion."]}, "run_times": {"this_property": ["Our DFT code, r²SCAN+rVV10 single point with density of states (45 atoms, 48 k-points, 432-point k-mesh for the density of states): 1.8 min on 16 vCPUs (AMD EPYC)."]}}